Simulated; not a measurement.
{"formula": "KOs2O6", "space_group": "Fd-3m", "property": "relaxed structure and ground state", "method": {"name": "optB88-vdW", "program": "VASP 6.6.1", "in_general": "The crystal is relaxed with density functional theory in VASP, a plane-wave PAW code, using optB88-vdW, a nonlocal van der Waals functional, with spin. DFT starts from a learned potential's guess (PET-MAD or PET-OMat) where that lies near the starting structure, and from the starting structure too where the guess goes far. A few collinear magnetic orders are tried wherever a moment survives, and the relaxation keeps the starting symmetry unless such an order lowers it. All this is at 0 K, for perfectly ordered crystals, without zero-point energy, spin–orbit coupling or a Hubbard U. VASP gives the energies, forces and stresses, and our own optimiser moves the atoms and the cell, with the stress corrected for the finite cutoff."}, "structure": {"origin_choice": 2, "cell": {"a": 10.161}, "sites": [["K", "8a", 0.125, 0.125, 0.125], ["Os", "16d", 0.5, 0.5, 0.5], ["O", "48f", 0.4335, 0.125, 0.125]], "relaxed_in": "optB88-vdW", "starting_structure": "a measured one from the Crystallography Open Database", "before_relaxation": {"space_group": "Fd-3m", "origin_choice": 2, "cell": {"a": 10.086}, "sites": [["K", "8a", 0.125, 0.125, 0.125], ["Os", "16d", 0.5, 0.5, 0.5], ["O", "48f", 0.436, 0.125, 0.125]]}}, "values": {"volume_Å3_per_atom": 14.57, "density_g_per_cm3": 6.53, "formation_energy_eV_per_atom": -1.408, "band_gap_eV": 0.0, "magnetic_order": "none"}, "measured": ["Measured at an unlisted temperature: a = 10.086 Å (Journal of Solid State Chemistry 179, 336, 2006; COD 1529026). The relaxed volume is 2.2% larger. In the measured cell, the relaxed fractional coordinates put every atom within 0.03 Å of its measured place."], "notes_on_the_results": {"notes": ["Relaxed KOs₂O₆: space group Fd-3m, 18 atoms in the primitive cell, 14.57 Å³ per atom, 6.53 g/cm³", "Neighbours: K has 18 O (6 at 3.13 and 12 at 3.64 Å). Os has 6 O at 1.92 Å [OsO₆ octahedron]. O has 2 Os at 1.92 Å (139° apart) and 3 K (1 at 3.13 and 2 at 3.64 Å). The shortest Os–Os distance is 3.59 Å.", "Formation energy: −1.408 eV per atom, from bcc K (space group Im-3m), hcp Os (space group P6_3/mmc) and O₂ molecules.", "Magnetism: no moments. No lower state came from starting with parallel or opposed spins.", "Band gap (optB88-vdW): none, so it is a metal. The density of states at the Fermi level, averaged over about 0.1 eV, is 0.33 per eV per atom."]}, "run_times": {"this_calculation": ["VASP, optB88-vdW single point, 7 runs: from 29 s (18 atoms, 4×4×4 k-mesh, light settings) to 7.1 min (36 atoms, 32 k-points, spin-polarised, light settings) on 32 vCPUs, summing to 20 min.", "The learned potential PET-OMat, finite-difference Hessian to precondition DFT's relaxation (18 atoms): 11 s on 4 vCPUs (AMD EPYC).", "VASP, optB88-vdW relaxation (18 atoms, 4×4×4 k-mesh, 3 steps): 90 s on 32 vCPUs (AMD EPYC).", "VASP, optB88-vdW single point with band energies (18 atoms, 6×6×6 k-mesh, bands at 32 k-points): 2.8 min on 32 vCPUs (AMD EPYC).", "Together these used 13 vCPU-hours."]}}